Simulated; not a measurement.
{"formula": "YMg4Pt2", "space_group": "P4_2/mnm", "property": "relaxed structure and formation energy", "method": {"name": "r²SCAN", "program": "our DFT code", "known_error": "On alloys and other crystals with few anions or none in our tests, it missed measured formation enthalpies by 0.05 eV per atom and volumes by 1.5% on average. Its competing phases and elements may have used any of our builds. Put on one zero, their energies agreed within 0.13 meV per atom in nine of ten, but about one magnetic run in fifty ended in another state."}, "notes": ["A learned potential took the relaxation's first steps, and DFT finished it. No distortion of lower symmetry was looked for, except any that an order of spins or orbitals brings, so the crystal may be unstable against one.", "The values with spin–orbit coupling rest on a further run, with no atom moved. All the others leave it out. In our tests on six compounds, our DFT code and VASP differed by 0.01 eV per atom on average in the coupling's effect on the formation energy.", "The hull is built from a list of measured and predicted phases of these elements, in the same method. Most of those were relaxed by a learned potential and then loosely by DFT, which in a few left the potential's cell as it was.", "In our tests the cohesive energies of 22 transition metals missed by 0.4 eV per atom on average, and a compound carries its elements' errors in proportion.", "The states at the Fermi level are averaged over about 0.1 eV.", "The formation energy is relative to hcp Y (ferromagnetic in r²SCAN, unlike the real metal; the moments lower that metal by about 40 meV per Y atom), hcp Mg and fcc Pt.", "Our list of phases has no other structure of this formula, so none was compared."], "values": {"formation_energy_eV_per_atom": -0.717, "energy_above_hull_meV_per_atom": 73, "cohesive_energy_eV_per_atom": 3.91, "band_gap_eV": 0.0, "states_at_fermi_level_per_eV_per_atom": 0.51, "unenhanced_sommerfeld_coefficient_mJ_per_K2_per_mol_of_atoms": 1.19, "density_g_per_cm3": 6.81, "volume_Å3_per_atom": 20.07, "magnetic_order": "none", "formation_energy_with_spin_orbit_eV_per_atom": -0.699, "band_gap_with_spin_orbit_eV": 0.0, "states_at_fermi_level_with_spin_orbit_per_eV_per_atom": 0.48, "dimensions_of_bonding": 3, "is_polar": false, "nearest_neighbours_Å": {"Mg–Pt": 2.68, "Y–Pt": 2.98}, "neighbours": {"Y": "6 Pt (2 at 2.98 and 4 at 3.46 Å, the nearest two 180° apart) and 12 Mg (8 at 3.53 and 4 at 3.55 Å)", "Mg": "3 Pt (1 at 2.68 and 2 at 2.69 Å), 6 Mg (1 at 2.80, 1 at 2.98 and 4 at 3.06 Å) and 3 Y (2 at 3.53 and 1 at 3.55 Å)", "Pt": "6 Mg (2 at 2.68 and 4 at 2.69 Å) and 3 Y (1 at 2.98 and 2 at 3.46 Å)"}, "lowest_mixture_of_other_formulas": [{"formula": "Mg3Pt", "space_group": "P6_3cm", "share_of_atoms": 0.571, "formation_energy_eV_per_atom": -0.62, "structure_is_from": "the Materials Project"}, {"formula": "YMgPt", "space_group": "Pnma", "share_of_atoms": 0.429, "formation_energy_eV_per_atom": -1.016, "structure_is_from": "our own calculations"}], "energy_above_that_mixture_meV_per_atom": 73}, "structure": {"cell": {"a": 7.963, "c": 4.43}, "sites": [["Y", "2a", 0, 0, 0], ["Mg", "8i", 0.1661, 0.5856, 0], ["Pt", "4f", 0.2643, 0.2643, 0]], "relaxed_in": "r²SCAN", "before_relaxation": {"source": "a calculated one from the Alexandria database", "space_group": "P4_2/mnm", "cell": {"a": 7.994, "c": 4.469}, "sites": [["Y", "2a", 0, 0, 0], ["Mg", "8i", 0.1654, 0.587, 0], ["Pt", "4f", 0.2661, 0.2661, 0]]}}, "notes_on_the_results": {"notes": ["No lower state came from starting with parallel spins."]}, "run_times": {"relaxation_and_ground_state": ["The learned potential PET-MAD, first guess at the structure, which DFT may not use (14 atoms): 10 s on 4 vCPUs (AMD EPYC).", "Our DFT code, r²SCAN single point, 5 runs (14 atoms): from 20 s (128 k-points, light settings) to 42 s (350 k-points) on 4 vCPUs (Intel Xeon), summing to 2.8 min.", "Our DFT code, r²SCAN relaxation (14 atoms, 160 k-points, 5 steps): 24 s on 16 vCPUs (Intel Xeon).", "Our DFT code, r²SCAN single point with band energies (14 atoms, 160 k-points, bands at 90 k-points): 12 s on 16 vCPUs (Intel Xeon).", "Our DFT code, r²SCAN single point with density of states (14 atoms, 64 k-points, 512-point k-mesh for the density of states): 38 s on 4 vCPUs (Intel Xeon).", "Our DFT code, r²SCAN+SOC single point with density of states (14 atoms, 64 k-points, 512-point k-mesh for the density of states): 21 s on 16 vCPUs (AMD EPYC).", "Together these used 29 vCPU-minutes."]}}